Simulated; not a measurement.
{"formula": "Cd5OS4", "space_group": "I-4m2", "property": "Seebeck coefficient against doping and temperature", "of": {"carriers": "holes"}, "method": {"name": "Boltzmann equation at a constant relaxation time, on HSE06's bands with spin–orbit coupling", "program": "The DFT code and BoltzTraP2 26.3.1", "known_error": "In our only tests with gaps over 1 eV in r²SCAN, on three oxides and TiCoSb, whose gaps reach 2.2 eV, it fell short of all 14 measured coefficients, typically by a third. Our tests had bands that were fitted to HSE06's levels at fewer k-points. Our checks add no k-points between the lines that a note describes, so a value can occasionally be off by several times what they show, above all where many bands cross near an edge, as in a supercell."}, "notes": ["Each mass is that of one parabolic band with as many holes and the same conductivity or Seebeck coefficient.", "The values without an axis are for grains of all orientations side by side.", "While one sign of carrier conducts, the coefficient depends on how the relaxation time changes with energy, and not on its length. The second set of values has scattering in proportion to the density of states, which in doped crystals missed measurements by more, nearly always falling short, and sometimes had the wrong sign.", "Doping only moves the Fermi level in the static crystal's bands, which is crude at 10²¹ per cm³. Phonon drag and polarons are left out, and whether the crystal can be so doped or so heated isn't calculated.", "The remaining notes are on the crystal's structure and ground state.", "The gap of an oxide of Zn, Cd, In or tetravalent Sn in r²SCAN is often half the real one."], "caution": "Some of these results are doubtful; see the notes after them.", "structure": {"cell": {"a": 4.093, "c": 27.639}, "sites": [["Cd", "2a", 0, 0, 0], ["Cd", "4e", 0, 0, 0.2165], ["Cd", "4e", 0, 0, 0.3913], ["O", "2c", 0, 0.5, 0.25], ["S", "4f", 0, 0.5, 0.0543], ["S", "4f", 0, 0.5, 0.6627]], "relaxed_in": "r²SCAN", "starting_structure": "a calculated one, made by putting other elements into a structure from the Materials Project or the Crystallography Open Database and relaxing it with the learned potential PET-OMat"}, "values": {"net_doping_per_cm3": [1e+18, 1e+19, 1e+20, 1e+21], "seebeck_coefficient_microvolt_per_K": {"300 K": [600, 404, 219, 67], "600 K": [695, 497, 302, 124], "900 K": [749, 550, 354, 169]}, "seebeck_coefficient_with_scattering_by_density_of_states_microvolt_per_K": {"300 K": [501, 308, 149, 54], "600 K": [636, 439, 250, 91], "900 K": [694, 497, 302, 123]}, "seebeck_coefficient_by_axis_microvolt_per_K": {"a": {"300 K": [604, 407, 222, 67], "600 K": [696, 498, 302, 122], "900 K": [748, 550, 353, 168]}, "c": {"300 K": [572, 376, 193, 70], "600 K": [687, 489, 296, 136], "900 K": [753, 555, 359, 181]}}, "conductivity_over_relaxation_time_1e18_per_ohm_m_s": {"300 K": [0.019, 0.19, 1.8, 16], "600 K": [0.017, 0.17, 1.7, 16], "900 K": [0.016, 0.16, 1.6, 15]}, "conductivity_over_relaxation_time_by_axis_1e18_per_ohm_m_s": {"a": {"300 K": [0.026, 0.26, 2.5, 22], "600 K": [0.023, 0.23, 2.3, 21], "900 K": [0.021, 0.21, 2.1, 20]}, "c": {"300 K": [0.0072, 0.071, 0.63, 4.5], "600 K": [0.0054, 0.053, 0.52, 4.7], "900 K": [0.005, 0.05, 0.49, 4.8]}}, "undoped_seebeck_coefficient_microvolt_per_K": {"900 K": -759}, "undoped_seebeck_coefficient_with_scattering_by_density_of_states_microvolt_per_K": {"900 K": -941}, "undoped_seebeck_coefficient_by_axis_microvolt_per_K": {"a": {"900 K": -679}, "c": {"900 K": -924}}, "undoped_conductivity_over_relaxation_time_1e18_per_ohm_m_s": {"900 K": 0.00016}, "undoped_conductivity_over_relaxation_time_by_axis_1e18_per_ohm_m_s": {"a": {"900 K": 0.00016}, "c": {"900 K": 0.00015}}, "undoped_carriers_of_each_sign_per_cm3": {"900 K": 1000000000000000.0}, "fermi_level_below_the_valence_band_top_eV": {"300 K": [-0.11, -0.04, 0.02, 0.15], "600 K": [-0.28, -0.16, -0.04, 0.13], "900 K": [-0.48, -0.3, -0.11, 0.11]}, "conductivity_mass_in_electron_masses": {"300 K": [1.4, 1.5, 1.5, 1.7], "600 K": [1.7, 1.7, 1.7, 1.8], "900 K": [1.8, 1.8, 1.8, 1.9]}, "seebeck_mass_in_electron_masses": {"300 K": [2.3, 2.3, 2.4, 2.3], "600 K": [2.4, 2.4, 2.4, 2.3], "900 K": [2.4, 2.4, 2.4, 2.4]}, "highest_power_factor_over_relaxation_time_1e10_W_per_m_K2_s": {"300 K": 10, "600 K": 24, "900 K": 43}, "doping_at_that_power_factor_per_cm3": {"300 K": 3e+20, "600 K": 7e+20, "900 K": 1e+21}, "seebeck_coefficient_at_that_power_factor_microvolt_per_K": {"300 K": 141, "600 K": 153, "900 K": 169}, "gap_of_these_bands_eV": 1.73}, "ground_state": {"method": "r²SCAN", "program": "dft", "energy_above_hull_meV_per_atom": 48, "magnetic_order": "none"}, "notes_on_the_results": {"notes": ["HSE06's levels were calculated at every k-point. A rough fit to them, from r²SCAN's bands, served only to choose the first of those k-points.", "The bands have a gap of 1.73 eV, against a gap of 1.16 eV in r²SCAN with spin–orbit coupling.", "The sums count the calculated bands' states within 1.2 eV of the band edges, with BoltzTraP2's limit on the Fermi function's argument (fd._FD_XMAX) set to 60. For the second set, our script finds the mean squared velocity at each energy in bins of 0.005 meV, on up to eight randomly shifted k-meshes.", "BoltzTraP2 interpolated the bands from 194 k-points that symmetry leaves distinct, and misses further points near the edges by about 1 meV. The crystal's lattice planes lie up to 13.8 Å apart, so each k-point near a band edge was put on a line of 12 across the zone, at right angles to those planes. As a check, the sums were repeated with lines of half as many, and with a Fourier series that is smoother from one line to the next, each time with other random shifts. That changes the given tables of Seebeck coefficients and conductivities by 4% or less, with a coefficient's size taken as at least 86 μV/K and at most 500.", "The undoped values hang on the gap, and the coefficient above all on the assumption that electrons and holes have the same relaxation time. At 900 K they hold only for a perfect crystal, since a real one's defects can outnumber so few carriers. At 300 and 600 K so few carriers cross the gap that they aren't given.", "The highest power factor is sought among the dopings of 10¹⁷ to 10²¹ per cm³ that give the coefficient the carriers' own sign, and leave the Fermi level within 0.5 eV of the gap. At 900 K it is still rising at one of those limits."]}, "run_times": {"this_property": ["r²SCAN+SOC single point with band energies, 4 runs (10 atoms, 49 k-points): from 11 s (bands at 13 k-points) to 22 s (bands at 51 k-points) on 16 vCPUs (AMD EPYC), summing to 61 s.", "r²SCAN+SOC single point with band energies, 2 runs (10 atoms, 49 k-points): 33 s (bands at 7 k-points) and 34 s (bands at 6 k-points) on 4 vCPUs (AMD EPYC).", "Gaussian-process model of a hybrid's correction to the bands, 4 runs: 1 to 2 s each on 4 vCPUs (Intel Xeon), summing to 5 s.", "HSE06+SOC single point with band energies, 3 runs (10 atoms, 25 k-points, light settings): from 2.4 min (bands at 12 k-points) to 3.0 min (bands at 18 k-points) on 16 vCPUs (AMD EPYC), summing to 8.0 min.", "HSE06+SOC single point with band energies, 4 runs (10 atoms, 25 k-points, light settings): from 12 min (bands at 56 k-points) to 28 min (bands at 55 k-points) on 16 vCPUs (Intel Xeon), summing to 83 min.", "BoltzTraP2, band interpolation and Boltzmann transport, 3 runs (10 atoms, 18 bands): from 23 s to 32 s (both of those: 194 irreducible k-points) on 4 vCPUs (Intel Xeon), summing to 82 s.", "Together these used 25 vCPU-hours."]}}